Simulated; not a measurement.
{"formula": "MgO", "space_group": "R-3m", "property": "elastic stiffness", "method": {"name": "r²SCAN, from the stresses under strains of about 1% with the atoms relaxed, at 0 K", "program": "dft", "known_error": "In our tests of r²SCAN on semiconductors and insulators without moments, the bulk modulus was typically 6% from the measured one (167 crystals), and the shear modulus 4%, mostly too high (57)."}, "notes": ["The constants are the independent ones, in Voigt's notation, with x along a and y in the plane of a and b.", "The first three moduli are a polycrystal's, as Hill's means of Reuss's and Voigt's bounds, and they give the sound speeds and the Debye temperature. The hydrostatic bulk modulus is a single crystal's, in the limit of zero pressure. The minimum conductivity is Cahill's estimate of what vibrations alone would carry in the same solid fully disordered, at high temperature, and isn't the crystal's.", "An elastically stable crystal can still have unstable vibrations.", "The remaining notes are on the crystal's structure and ground state.", "The gap in r²SCAN is typically 20 to 30% too narrow, by our tests."], "values": {"bulk_modulus_GPa": 164, "shear_modulus_GPa": 97.6, "young_modulus_GPa": 245, "poisson_ratio": 0.25, "elastically_stable": true, "elastic_constants_GPa": {"C11": 354, "C12": 81.0, "C13": 50.3, "C33": 408, "C44": 52.0, "C14": 4.5}, "density_g_per_cm3": 3.57, "hydrostatic_bulk_modulus_GPa": 164, "bulk_modulus_bounds_GPa": [164, 164], "shear_modulus_bounds_GPa": [84.8, 110], "universal_anisotropy_index": 1.5, "bulk_over_shear_modulus": 1.68, "young_moduli_along_x_y_z_GPa": [331, 331, 397], "linear_compressibilities_along_x_y_z_per_TPa": [2.07, 2.07, 1.94], "longitudinal_sound_speed_km_per_s": 9.08, "transverse_sound_speed_km_per_s": 5.23, "mean_sound_speed_km_per_s": 5.81, "debye_temperature_K": 820, "minimum_lattice_thermal_conductivity_W_per_m_K": 2.4}, "measured": ["Measured on MgO (periclase, Fm-3m): Debye temperature 941 K (single crystal, 298 K, from elastic constants).", "Measured on MgO (periclase, Fm-3m): Debye temperature 942 K (298 K, from elastic constants, from room-temperature elastic data).", "Measured on MgO (Fm-3m): Poisson's ratio 0.18 (295 K, Voigt-Reuss-Hill average of measured elastic constants).", "Measured on MgO (cubic, Fm-3m): Poisson's ratio 0.18.", "Measured on MgO (rock salt, Fm-3m): Poisson's ratio 0.18 (293 K).", "Measured on MgO (Fm-3m): Young's modulus 294.7 GPa (ceramic, 298 K, density 3.506 g/cm3).", "Measured on MgO (cubic, Fm-3m): Young's modulus 300 GPa (polycrystal, 293 K).", "Measured on MgO (rock-salt, Fm-3m): Young's modulus 300 GPa.", "Measured on MgO (periclase, Fm-3m): bulk modulus 163 GPa.", "Measured on MgO (phase not stated): bulk modulus 160 GPa (single crystal, adiabatic, Birch-Murnaghan fit, shock-wave Hugoniot).", "Measured on MgO (phase not stated): bulk modulus 165.7 GPa (100 K, adiabatic).", "Measured on MgO (rock salt, Fm-3m): density 3.579 g/cm³ (293 K, bulk density).", "Measured on MgO (Fm-3m): density 3.5 g/cm³ (pore-free).", "Measured on MgO (periclase, Fm-3m): density 3583 kg/m³, or 3.583 g/cm³.", "Measured on MgO (Fm-3m): longitudinal speed of sound 9.32 km/s (293 K).", "Measured on MgO (periclase, Fm-3m): longitudinal speed of sound 9.68 km/s.", "Measured on MgO (Fm-3m): longitudinal speed of sound 9.692 km/s.", "Measured on MgO (periclase, Fm-3m): shear modulus 132 GPa (298 K, polycrystalline average).", "Measured on MgO (phase not stated): shear modulus 132 GPa (100 K, isotropic average).", "Measured on MgO (Fm-3m): shear modulus 130 GPa.", "Measured on MgO (rock salt, Fm-3m): transverse speed of sound 6.046 km/s (298 K, Hill average from single-crystal constants, ultrasonic pulse).", "Measured on MgO (Fm-3m): transverse speed of sound 6.05 km/s (298 K).", "Measured on MgO (periclase, Fm-3m): transverse speed of sound 6.01 km/s (298 K, isotropic average from elastic moduli)."], "structure": {"cell": {"a": 2.961, "c": 59.244}, "sites": [["Mg", "3a", 0, 0, 0], ["Mg", "3b", 0, 0, 0.5], ["Mg", "6c", 0, 0, 0.0846], ["Mg", "6c", 0, 0, 0.2077], ["Mg", "6c", 0, 0, 0.3756], ["O", "6c", 0, 0, 0.1461], ["O", "6c", 0, 0, 0.2692], ["O", "6c", 0, 0, 0.3129], ["O", "6c", 0, 0, 0.4385]], "relaxed_in": "r²SCAN", "starting_structure": "a calculated one from the Alexandria database"}, "ground_state": {"method": "r²SCAN", "program": "dft", "energy_above_hull_meV_per_atom": 66, "magnetic_order": "none"}, "notes_on_the_results": {"notes": ["The remaining notes are on the crystal's structure and ground state.", "The crystal lies 66 meV per atom above another structure of this formula, a measured one (COD 9006768) in space group Fm-3m."]}, "run_times": {"this_property": ["r²SCAN relaxation in a fixed cell for the elastic constants, 5 runs (16 atoms, 169 k-points): from 7 s (2 steps) to 12 s (5 steps) on 16 vCPUs (AMD EPYC), summing to 51 s."]}}